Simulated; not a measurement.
{"step": "CH3OH* → CH2OH* + H*", "covered_by": "(Cp)*, 3 in the cell, or 1.9 a nm²", "abbreviations": {"Cp": "cyclopentadienyl, C5H5"}, "face": "Ru(0001)", "about": "Part of a network of reactions for the thermal atomic layer deposition of Ru on itself. The slab was cut from the crystal at rev-vdW-DF2's lattice (a = 2.711, c = 4.276 Å), and is 6.4 Å thick, with its lowest 50% of atoms held. In rev-vdW-DF2's tests of this slab with Cl, CO and an adatom, a finer k-mesh than the energies' moved an energy of adsorption by up to 0.01 eV (0.5%), a wider cell (where the site was the same) by 0.01 eV (0.6%), and more held layers by 0.07 eV (3.3%), where the percentages are of those energies' mean size.", "method": "Plane-wave PAW DFT in our DFT code. rev-vdW-DF2 made the structures and vibrations, from starts that learned potentials proposed, and r²SCAN+rVV10, optB88-vdW and RPBE are single points on those structures. optB88-vdW is close kin to rev-vdW-DF2, so their agreement shows little. RPBE has no dispersion, so it binds large fragments too weakly, to the slab and to each other. A star marks what is adsorbed. Energies are electronic, with no zero-point energy unless they say so. PET-MAD ran with D3 dispersion. The slab is Ru100, with its lowest 50 atoms held, in a cell of 1.59 nm² by 22.5 Å, with a dipole correction. Its k-mesh is 2×2 shifted for structures and 3×3 shifted for energies, which are extrapolated from a Gaussian smearing of 0.2 eV. Each energy had a search for lower electronic states. rev-vdW-DF2's also tested for a magnet, and the other methods have spin only where it found one. In a bond or a structure the slab's atoms are marked (s) and the layer's (l), and z is from the slab's highest atom under the layer alone. Atoms count as bonded within 1.22 times the sum of their covalent radii plus 0.1 Å, and hollows of different stacking aren't told apart. Wavenumbers are with the slab held still, so by the reduced mass the stretch of a bond to one of its atoms is too low, by up to about half where that atom is much the lighter. The layer is held still too, so the stretch of a heavy atom's bond to one of its light atoms can be several times too low. The layer's copies are spectators, and whatever the equation names is added to them. Every structure has that same count, which stay whole on the slab but are arranged anew, and its energy is taken against the layer alone, as its own search arranged it, which needn't be the lowest way. What is added can squeeze the spectators into the rest of a small cell, which can cost more than on a wide face at this coverage. Only a metal atom that is added, bare or in a complex, may bond to spectators, and not if one of its ligands is their like. Any other bond to one counts as another species, and so as another step. Whether such a layer would form, or last at a process's temperature, isn't tested here. Each reactant and product is at its lowest found, in a cell of its own with the whole layer.", "the_layer_alone_in_rev-vdW-DF2": {"copies_by_their_bonds": {"C to 1 Ru (×5)": 3}}, "search": "The learned potential PET-MAD began 18 scans and 40 guesses with the bonds half made, tried tops in 112 further arrangements of the spectators, and refined the lowest. DFT tried 3 of its lowest paths, and a lower one may exist. Moves between sites, of the spectators too, are taken to be faster than the step.", "known_errors": ["Against 15 barriers of small molecules on Ru, Rh, Ir and NiAl, derived from measurements (three are those of functionals that match molecular beams, one of them RPBE), the mean absolute error was 0.41 eV (46% of the mean size) in rev-vdW-DF2, 0.50 (55%) in r²SCAN+rVV10, 0.35 (39%) in optB88-vdW and 0.16 (18%) in RPBE. On average rev-vdW-DF2 put the 7 from the gas 0.56 eV (77%) too low, the 5 splittings on the surface 0.29 eV (31%) too low and the 3 recombinations 0.28 eV (22%) too high. In rev-vdW-DF2, 29 differences between them of over 0.2 eV (0.87 on average) were 58% off, and 86% had the right sign. So rev-vdW-DF2 missed our pass mark (0.2 eV and 25%, with differences under 50% off and 85% right in sign). RPBE met it. Trends between faces are barely tested. No measured case had a halogen, a precursor or a large ligand, or was on Mo or a silicide.", "That check is of clean faces. Among spectators only two values were checked, water's binding among O on Ru and CO's barrier to burning among O on Rh (with 0.44 of a layer, against the measured 0.5), and the mean absolute error was 0.18 eV (20% of the mean size) in rev-vdW-DF2, 0.33 (37%) in r²SCAN+rVV10, 0.18 (21%) in optB88-vdW and 0.27 (30%) in RPBE. These are too few for a pass.", "A lower arrangement may exist. A fragment that is no step's reactant has seldom had such a start.", "Of 161 random states and tops on covered faces, a search twice as long from another seed found one lower by over 0.1 eV for 29 (18%), by 1.12 eV at most, and only a higher one for 25. It found one for 1 of the 2 that had none.", "In 14 random cases with no spin in the narrower cells, VASP's r²SCAN+rVV10 gave the saddles' heights over their two ends within 0.008 eV of this program's on average (1.0% of their mean size), and 0.04 eV at worst."], "outcome": "The top is a saddle that was converged on DFT's forces, with a negative curvature along its mode. DFT relaxations from its two sides gave the structures before and after it. Those could stop at 0.05 eV/Å, so either may be a shelf and no true minimum.", "top_above_the_reactants_eV": {"covered": {"rev-vdW-DF2": 0.7, "r²SCAN+rVV10": 0.71, "optB88-vdW": 0.8, "RPBE": 0.85, "range": "0.15 eV, 20% of their mean size (0.10 eV without RPBE)"}, "clean": {"rev-vdW-DF2": 0.66, "r²SCAN+rVV10": 0.64, "optB88-vdW": 0.77, "RPBE": 0.88}}, "top_above_the_free_molecule_eV": {"covered": {"rev-vdW-DF2": 0.1, "r²SCAN+rVV10": -0.05, "optB88-vdW": 0.18, "RPBE": 1.09, "range": "1.14 eV, 321% of their mean size (0.23 eV without RPBE)", "signs": "differ"}, "clean": {"rev-vdW-DF2": -0.1, "r²SCAN+rVV10": -0.27, "optB88-vdW": -0.01, "RPBE": 0.76}}, "top_above_the_products_eV": {"covered": {"rev-vdW-DF2": 0.91, "r²SCAN+rVV10": 0.99, "optB88-vdW": 0.88, "RPBE": 0.81, "range": "0.18 eV, 20% of their mean size (0.11 eV without RPBE)"}, "clean": {"rev-vdW-DF2": 0.91, "r²SCAN+rVV10": 0.99, "optB88-vdW": 0.87, "RPBE": 0.81}}, "reaction_energy_eV": {"covered": {"rev-vdW-DF2": -0.21, "r²SCAN+rVV10": -0.28, "optB88-vdW": -0.08, "RPBE": 0.04, "range": "0.32 eV, 210% of their mean size (0.20 eV without RPBE)", "signs": "differ, but only by RPBE's"}, "clean": {"rev-vdW-DF2": -0.25, "r²SCAN+rVV10": -0.35, "optB88-vdW": -0.1, "RPBE": 0.07}}, "rise_of_the_top_from_the_clean_face_eV": {"rev-vdW-DF2": 0.2, "r²SCAN+rVV10": 0.22, "optB88-vdW": 0.19, "RPBE": 0.33, "range": "0.14 eV, 60% of their mean size (0.03 eV without RPBE)", "signs": "agree"}, "rates": {"about": "By transition-state theory, at kT/h over the highest in free energy of the top and the two sides, with no tunnelling, diffusion or count of equivalent paths. Where two fragments meet, a constant is per site, and is to be multiplied by both coverages. The adsorbate's atoms vibrate harmonically on a rigid slab, with imaginary modes and those under 50 cm⁻¹ raised to that, which understates the entropy of what is loosely bound. They leave out the layer's own vibrations and the entropy of its arrangements.", "°C": [200, 300, 400], "forward": {"rev-vdW-DF2_zero_point_change_to_the_top_eV": -0.17, "rev-vdW-DF2_prefactor_over_the_top_at_300_°C_per_s": "8.6e+11", "log10_rate_constant_per_s": {"rev-vdW-DF2": [6.2, 7.3, 8.0], "r²SCAN+rVV10": [6.1, 7.2, 7.9], "optB88-vdW": [5.2, 6.4, 7.2], "RPBE": [4.6, 5.9, 6.9], "range": [1.6, 1.4, 1.1], "range_without_RPBE": [1.0, 0.9, 0.8]}}, "backward": {"rev-vdW-DF2_zero_point_change_to_the_top_eV": 0.0, "rev-vdW-DF2_prefactor_over_the_top_at_300_°C_per_s": "1.7e+13", "log10_rate_constant_per_s": {"rev-vdW-DF2": [3.4, 5.2, 6.4], "r²SCAN+rVV10": [2.6, 4.5, 5.8], "optB88-vdW": [3.7, 5.4, 6.6], "RPBE": [4.5, 6.1, 7.2], "range": [1.9, 1.6, 1.4], "range_without_RPBE": [1.1, 0.9, 0.8]}}, "from_the_gas": {"about": "Of an ideal gas that is trapped at every collision, and then either leaves or takes this step, on 15 sites a nm². It assumes a free way to where the path begins, which may be a ready hole in the layer, so the real chance may be orders of magnitude lower.", "collisions_per_site_and_s_at_10_Pa": [14000.0, 13000.0, 12000.0], "log10_chance_per_collision_if_the_way_in_is_free": {"rev-vdW-DF2": [-4.2, -4.1, -4.0], "r²SCAN+rVV10": [-2.6, -2.8, -2.9], "optB88-vdW": [-5.0, -4.8, -4.6], "RPBE": [-14.7, -12.8, -11.4], "range": [12.1, 10.0, 8.5], "range_without_RPBE": [2.4, 2.0, 1.7]}}}, "in_rev-vdW-DF2": {"apart": {"CH3OH*": "O to 1 Ru", "CH2OH*": "C to 2 Ru; O to 1 Ru", "H*": "H to 3 Ru"}, "along_the_path": {"before": {"eV_against_the_top_on_the_structures_mesh": -0.66, "parting_C1–H2_Å": 1.1, "bonded": "O to 1 Ru"}, "top": {"eV_against_the_top_on_the_structures_mesh": 0.0, "parting_C1–H2_Å": 1.47, "bonded": "C to 1 Ru; H to 1 Ru; O to 1 Ru"}, "after": {"eV_against_the_top_on_the_structures_mesh": -0.76, "parting_C1–H2_Å": 2.65, "bonded": "C to 2 Ru; H to 3 Ru; O to 1 Ru"}}, "at_the_top": {"bonds_to_the_slab_Å": {"C1–Ru(s)": [2.3], "H2–Ru(s)": [1.7], "O5–Ru(s)": [2.37]}, "own_bonds_Å": {"C1–H3": 1.1, "C1–H4": 1.1, "C1–O5": 1.44, "O5–H6": 0.99}, "bader_charge_e": -0.19, "bader_charges_e": {"C1": 0.28, "H2": -0.03, "H3": 0.05, "H4": 0.03, "O5": -1.05, "H6": 0.54}, "work_function_eV": {"the_layer_alone": 3.97, "with_it": 3.79}, "wavenumbers_cm-1": "952i 129 134 183 233 394 499 547 733 898 1047 1156 1287 1391 1741 2933 3002 3314", "to_the_nearest_spectators_Å": ["O5–H(l) 2.27", "H3–H(l) 3.49", "H2–H(l) 3.57"], "structure_Å": "C1 0.00 0.00 2.19; H2 1.17 0.00 1.30; H3 -0.82 -0.71 2.34; H4 0.71 -0.11 3.03; O5 -0.57 1.33 2.20; H6 0.17 1.99 2.16; Ru(s) 0.27 -0.60 -0.01; Ru(s) -1.07 1.75 -0.08; H(l) -2.77 0.81 2.49; H(l) -2.07 -3.97 2.50; H(l) 2.60 -3.09 2.36"}}, "notes": ["Some of the clean face's values are from a cell of another width.", "In RPBE the reactant lies above the free molecule at this structure, so barriers and rates from that state mean little there."], "doubts": ["The barrier to getting through the layer from the gas has no estimate here, and may be what limits this step."], "run_times": ["a search for a fragment's layers with the learned potential PET-MAD (180 atoms): 3,117 s on 16 vCPUs (AMD EPYC).", "anneals by molecular dynamics, and relaxations with a learned potential, and not DFT (130 atoms): 112 s on one shared H100.", "relaxations with a learned potential, and not DFT (130 atoms): 1 s on one shared H100.", "rev-vdW-DF2 relaxation of a slab in our DFT code, 4 runs (130 atoms): 353 to 556 s each on 16 vCPUs (AMD EPYC).", "rev-vdW-DF2 single point on a slab in our DFT code, with a search for lower electronic states, 4 runs (130 to 136 atoms): 76 to 1,208 s each on 16 vCPUs (AMD EPYC).", "a search for a fragment's poses with the learned potential PET-MAD (106 atoms): 218 s on 16 vCPUs (AMD EPYC).", "a search for a step's saddles with the learned potential PET-MAD, 2 runs (106 to 136 atoms): 1,890 to 1,956 s each on 16 vCPUs (AMD EPYC).", "a search for a fragment's poses among spectators with the learned potential PET-MAD (136 atoms): 586 s on 16 vCPUs (AMD EPYC).", "rev-vdW-DF2 search for a saddle and its ends in our DFT code, with the learned potential PET-MAD choosing the steps (136 atoms): 2,470 s on 16 vCPUs (AMD EPYC).", "r²SCAN+rVV10 single point on a slab in our DFT code, with a search for lower electronic states, 2 runs (130 to 136 atoms): 370 to 433 s each on 16 vCPUs (AMD EPYC).", "optB88-vdW single point on a slab in our DFT code, with a search for lower electronic states, 2 runs (130 to 136 atoms): 132 to 244 s each on 16 vCPUs (AMD EPYC, Intel Xeon).", "RPBE single point on a slab in our DFT code, with a search for lower electronic states, 2 runs (130 to 136 atoms): 99 to 126 s each on 16 vCPUs (AMD EPYC).", "rev-vdW-DF2 force constants of an adsorbate by finite differences in our DFT code (136 atoms): 2,955 s on 16 vCPUs (Intel Xeon)."]}